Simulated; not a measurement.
{"formula": "Zn2In2Ga3", "space_group": "C2/m", "property": "plasma frequency and Fermi velocity", "method": {"name": "r²SCAN", "program": "The DFT code and BoltzTraP2 26.3.1", "known_error": "In our tests on 28 metals, its plasma frequencies missed the measured ones by 13% in the median and were mostly too high, most of all in the magnets Fe and FeSn, at 1.7 and 2.6 times the measured."}, "notes": ["BoltzTraP2 interpolated the bands from 3333 irreducible k-points. The sums over the Fermi surface are at 300 K, without spin–orbit coupling. The plasma frequency is Drude's, unscreened. All electrons are taken to have one mean free path λ, which isn't calculated. Correlations that make electrons heavier are left out."], "structure": {"cell": {"a": 9.848, "b": 3.96, "c": 7.014, "beta": 94.36}, "sites": [["Zn", "4i", 0.0808, 0, 0.6461], ["In", "4i", 0.3639, 0, 0.6686], ["Ga", "2a", 0, 0, 0], ["Ga", "4i", 0.3226, 0, 0.1143]], "relaxed_in": "r²SCAN", "starting_structure": "a calculated one from the Alexandria database"}, "values": {"plasma_frequency_eV": 8.74, "rms_fermi_velocity_1e5_m_per_s": 12.6, "resistivity_times_mean_free_path_1e-16_ohm_m2": 8.58, "lowest_plasma_frequency_eV": 7.47, "highest_plasma_frequency_eV": 9.56, "resistivity_times_mean_free_path_along_best_axis_1e-16_ohm_m2": 7.4, "resistivity_times_mean_free_path_along_worst_axis_1e-16_ohm_m2": 11.0}, "ground_state": {"method": "r²SCAN", "program": "dft", "energy_above_hull_meV_per_atom": 98, "magnetic_order": "none"}, "notes_on_the_results": {"notes": ["The plasma frequency is 9.56 eV along b, 9.05 at 16° from a and 7.47 at 16° from the normal to the ab plane, with a root mean square of 8.74. On their own k-mesh, these sums have 0.36 states per eV and atom at the Fermi level.", "The resistivity times λ is 7.40 × 10⁻¹⁶ Ω m² along b, 8.08 at 17° from a and 11.0 at 17° from the normal to the ab plane, with a harmonic mean of 8.58."]}, "run_times": {"this_property": ["r²SCAN single point with band energies, 8 runs (7 atoms, 320 k-points): from 7 s (bands at 164 k-points) to 21 s (bands at 1,666 k-points) on 16 vCPUs (AMD EPYC), summing to 1.8 min.", "BoltzTraP2, band interpolation and Boltzmann transport, 3 runs (7 atoms, 6 bands): from 17 s (164 irreducible k-points) to 22 s (1,107 irreducible k-points) on 4 vCPUs (AMD EPYC), summing to 56 s.", "BoltzTraP2, band interpolation and Boltzmann transport (7 atoms, 6 bands, 3,333 irreducible k-points): 46 s on 32 vCPUs (AMD EPYC).", "Together these used 58 vCPU-minutes."]}}